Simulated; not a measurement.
{"formula": "C13H10N2O2", "space_group": "P-1", "property": "electric field gradients and quadrupole couplings", "method": {"name": "r²SCAN+rVV10", "program": "dft", "known_error": "In our tests on 74 crystals, 83 quadrupole couplings of various elements lay typically 10% from the measured ones, and within 25% four times in five, though small ones can be far off."}, "notes": ["The gradients are for atoms at rest. Vzz is the tensor's principal value of largest size. A coupling is the size of eQVzz/h, for the isotope's tabulated quadrupole moment Q (Stone, IAEA, INDC(NDS)-0833, 2021). A site's number counts its element's sites in the structure's order.", "Our tests had no ²H, and no ¹⁴N in a molecule. Where water or a CH₃, NH₃ or NH₄ group turns, a measured coupling is an average, and can be far smaller.", "The remaining notes are on the crystal's structure and ground state.", "In a crystal of molecules, the gap in r²SCAN+rVV10 was typically 35 to 45% narrower than by G₀W₀ in our tests."], "caution": "Some of these results are doubtful; see the notes after them.", "values": {"sites": {"C1": {"Vzz_1e21_V_per_m2": 3.41, "asymmetry": 0.09}, "C2": {"Vzz_1e21_V_per_m2": 3.37, "asymmetry": 0.33}, "C3": {"Vzz_1e21_V_per_m2": -2.5, "asymmetry": 0.5}, "C4": {"Vzz_1e21_V_per_m2": 3.36, "asymmetry": 0.07}, "C5": {"Vzz_1e21_V_per_m2": 2.93, "asymmetry": 0.26}, "C6": {"Vzz_1e21_V_per_m2": 2.86, "asymmetry": 0.15}, "C7": {"Vzz_1e21_V_per_m2": 3.43, "asymmetry": 0.75}, "C8": {"Vzz_1e21_V_per_m2": 3.1, "asymmetry": 0.03}, "C9": {"Vzz_1e21_V_per_m2": 2.27, "asymmetry": 0.62}, "C10": {"Vzz_1e21_V_per_m2": -3.59, "asymmetry": 0.06}, "C11": {"Vzz_1e21_V_per_m2": 3.35, "asymmetry": 0.08}, "C12": {"Vzz_1e21_V_per_m2": 3.07, "asymmetry": 0.69}, "C13": {"Vzz_1e21_V_per_m2": 3.61, "asymmetry": 0.81}, "H1": {"Vzz_1e21_V_per_m2": 2.9, "asymmetry": 0.04, "isotope": "2H", "quadrupole_coupling_size_MHz": 0.2, "highest_NQR_line_MHz": 0.152}, "H2": {"Vzz_1e21_V_per_m2": 2.91, "asymmetry": 0.06, "isotope": "2H", "quadrupole_coupling_size_MHz": 0.201, "highest_NQR_line_MHz": 0.154}, "H3": {"Vzz_1e21_V_per_m2": 2.72, "asymmetry": 0.05, "isotope": "2H", "quadrupole_coupling_size_MHz": 0.188, "highest_NQR_line_MHz": 0.143}, "H4": {"Vzz_1e21_V_per_m2": 2.88, "asymmetry": 0.05, "isotope": "2H", "quadrupole_coupling_size_MHz": 0.199, "highest_NQR_line_MHz": 0.152}, "H5": {"Vzz_1e21_V_per_m2": 2.78, "asymmetry": 0.06, "isotope": "2H", "quadrupole_coupling_size_MHz": 0.192, "highest_NQR_line_MHz": 0.147}, "H6": {"Vzz_1e21_V_per_m2": 2.74, "asymmetry": 0.08, "isotope": "2H", "quadrupole_coupling_size_MHz": 0.19, "highest_NQR_line_MHz": 0.146}, "H7": {"Vzz_1e21_V_per_m2": 2.87, "asymmetry": 0.07, "isotope": "2H", "quadrupole_coupling_size_MHz": 0.198, "highest_NQR_line_MHz": 0.152}, "H8": {"Vzz_1e21_V_per_m2": 2.79, "asymmetry": 0.08, "isotope": "2H", "quadrupole_coupling_size_MHz": 0.193, "highest_NQR_line_MHz": 0.148}, "H9": {"Vzz_1e21_V_per_m2": 2.9, "asymmetry": 0.03, "isotope": "2H", "quadrupole_coupling_size_MHz": 0.201, "highest_NQR_line_MHz": 0.152}, "H10": {"Vzz_1e21_V_per_m2": 1.85, "asymmetry": 0.19, "isotope": "2H", "quadrupole_coupling_size_MHz": 0.128, "highest_NQR_line_MHz": 0.102}, "O1": {"Vzz_1e21_V_per_m2": 12.3, "asymmetry": 0.14, "isotope": "17O", "quadrupole_coupling_size_MHz": 7.59, "highest_NQR_line_MHz": 2.27}, "O2": {"Vzz_1e21_V_per_m2": -14.7, "asymmetry": 0.11, "isotope": "17O", "quadrupole_coupling_size_MHz": 9.1, "highest_NQR_line_MHz": 2.72}, "N1": {"Vzz_1e21_V_per_m2": -8.53, "asymmetry": 0.32, "Vzz_axis": "at 59° to its shortest bond (to C)", "isotope": "14N", "quadrupole_coupling_size_MHz": 4.22, "highest_NQR_line_MHz": 3.5}, "N2": {"Vzz_1e21_V_per_m2": -8.3, "asymmetry": 0.05, "Vzz_axis": "towards a neighbouring C", "isotope": "14N", "quadrupole_coupling_size_MHz": 4.1, "highest_NQR_line_MHz": 3.12}}}, "structure": {"cell": {"a": 7.314, "b": 7.349, "c": 11.29, "alpha": 87.39, "beta": 77.66, "gamma": 62.1}, "sites": [["C", "2i", 0.0444, 0.2927, 0.1286], ["C", "2i", 0.0758, 0.2168, 0.7944], ["C", "2i", 0.0824, 0.2857, 0.6772], ["C", "2i", 0.0791, 0.7998, 0.6744], ["C", "2i", 0.1018, 0.6294, 0.3685], ["C", "2i", 0.1222, 0.1247, 0.3495], ["C", "2i", 0.1156, 0.7653, 0.1397], ["C", "2i", 0.1172, 0.7167, 0.7854], ["C", "2i", 0.2458, 0.2183, 0.1526], ["C", "2i", 0.2752, 0.2685, 0.6037], ["C", "2i", 0.2839, 0.1341, 0.2636], ["C", "2i", 0.2852, 0.617, 0.295], ["C", "2i", 0.4223, 0.2268, 0.0631], ["H", "2i", 0.0143, 0.3587, 0.0428], ["H", "2i", 0.1032, 0.5759, 0.4591], ["H", "2i", 0.1307, 0.8192, 0.0489], ["H", "2i", 0.1549, 0.0564, 0.4347], ["H", "2i", 0.2066, 0.8055, 0.6072], ["H", "2i", 0.2148, 0.1481, 0.8333], ["H", "2i", 0.2711, 0.664, 0.8066], ["H", "2i", 0.4303, 0.5537, 0.3281], ["H", "2i", 0.4401, 0.0787, 0.2819], ["H", "2i", 0.5004, 0.3179, 0.9069], ["O", "2i", 0.3691, 0.3191, 0.9633], ["O", "2i", 0.3983, 0.8457, 0.9188], ["N", "2i", 0.2924, 0.6834, 0.1828], ["N", "2i", 0.4303, 0.2545, 0.5424]], "relaxed_in": "r²SCAN+rVV10", "starting_structure": "a measured one from the Crystallography Open Database"}, "ground_state": {"method": "r²SCAN+rVV10", "program": "dft", "energy_above_hull_meV_per_atom": 234, "magnetic_order": "none"}, "notes_on_the_results": {"notes": ["By Löwdin's projections, N1's p orbital along the axis of Vzz holds 1.55 electrons, and the two across it 1.16 each on average; N2's p orbital along the axis of Vzz holds 1.50 electrons, and the two across it 1.10 each on average. These counts move charge from anions to cations, so they compare only between sites with like neighbours, and to about 0.03 electron. In our tests such counts followed large changes of a gradient, but not always those of about 10%.", "Where the asymmetry is near 1, Vzz's sign and axis say little.", "The remaining notes are on the crystal's structure and ground state.", "Its volume ends 10% smaller than in the measured structure from which it began. The calculation leaves out thermal and zero-point expansion."]}, "run_times": {"this_property": ["r²SCAN+rVV10 single point with electric field gradients (54 atoms, 75 k-points): 26 s on 16 vCPUs (Intel Xeon).", "r²SCAN+rVV10 single point (54 atoms, 75 k-points): 25 s on 16 vCPUs (AMD EPYC).", "Together these used 14 vCPU-minutes."]}}